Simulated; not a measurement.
{"step": "RhCp(CO)2* → Rh(cyclo[CCHCHCHCH])(CO)2* + H*", "covered_by": "NH*, 6 in the cell, or 3.8 a nm²", "abbreviations": {"Cp": "cyclopentadienyl, C5H5"}, "face": "Rh(111)", "about": "Part of a network of reactions for the thermal atomic layer deposition of Rh on itself. The slab was cut from the crystal at rev-vdW-DF2's lattice (a = 3.811 Å), and is 6.6 Å thick, with its lowest 50% of atoms held. In rev-vdW-DF2's tests of this slab with Cl, CO and an adatom, a finer k-mesh than the energies' moved an energy of adsorption by up to 0.01 eV (0.6%), a wider cell (where the site was the same) by 0.04 eV (2.1%), and more held layers by 0.06 eV (3.0%), where the percentages are of those energies' mean size. The clean slab has no moment in rev-vdW-DF2, but r²SCAN+rVV10 has a magnetic state that is 3 meV an atom lower, which isn't used.", "method": "Plane-wave PAW DFT in our DFT code. rev-vdW-DF2 made the structures and vibrations, from starts that learned potentials proposed, and r²SCAN+rVV10, optB88-vdW and RPBE are single points on those structures. optB88-vdW is close kin to rev-vdW-DF2, so their agreement shows little. RPBE has no dispersion, so it binds large fragments too weakly, to the slab and to each other. A star marks what is adsorbed. Energies are electronic, with no zero-point energy unless they say so. PET-MAD ran with D3 dispersion. The slab is Rh100, with its lowest 50 atoms held, in a cell of 1.57 nm² by 25 Å, with a dipole correction. Its k-mesh is 2×2 shifted for structures and 3×3 for energies, which are extrapolated from a Gaussian smearing of 0.2 eV. Each energy had a search for lower electronic states. rev-vdW-DF2's also tested for a magnet, and the other methods have spin only where it found one. In a bond or a structure the slab's atoms are marked (s) and the layer's (l), and z is from the slab's highest atom under the layer alone. Atoms count as bonded within 1.22 times the sum of their covalent radii plus 0.1 Å, and hollows of different stacking aren't told apart. Wavenumbers are with the slab held still, so by the reduced mass the stretch of a bond to one of its atoms is too low, by up to about half where that atom is much the lighter. The layer is held still too, so the stretch of a heavy atom's bond to one of its light atoms can be several times too low. The layer's copies are spectators, and whatever the equation names is added to them. Every structure has that same count, which stay whole on the slab but are arranged anew, and its energy is taken against the layer alone, as its own search arranged it, which needn't be the lowest way. What is added can squeeze the spectators into the rest of a small cell, which can cost more than on a wide face at this coverage. Only a metal atom that is added, bare or in a complex, may bond to spectators, and not if one of its ligands is their like. Any other bond to one counts as another species, and so as another step. Whether such a layer would form, or last at a process's temperature, isn't tested here. Each reactant and product is at its lowest found, in a cell of its own with the whole layer. But RhCp(CO)2* was sought by landing the free molecule, so a lower form may lie behind a barrier. A path may pass through such a form, and the values still count from the given one.", "the_layer_alone_in_rev-vdW-DF2": {"copies_by_their_bonds": {"N to 3 Rh": 6}}, "search": "The learned potential PET-MAD began 18 scans and 40 guesses with the bonds half made, tried tops in 64 further arrangements of the spectators, and refined the lowest. DFT tried 3 of its lowest paths, and a lower one may exist. Moves between sites, of the spectators too, are taken to be faster than the step.", "known_errors": ["Against 15 barriers of small molecules on Ru, Rh, Ir and NiAl, derived from measurements (three are those of functionals that match molecular beams, one of them RPBE), the mean absolute error was 0.41 eV (46% of the mean size) in rev-vdW-DF2, 0.50 (55%) in r²SCAN+rVV10, 0.35 (39%) in optB88-vdW and 0.16 (18%) in RPBE. On average rev-vdW-DF2 put the 7 from the gas 0.56 eV (77%) too low, the 5 splittings on the surface 0.29 eV (31%) too low and the 3 recombinations 0.28 eV (22%) too high. In rev-vdW-DF2, 29 differences between them of over 0.2 eV (0.87 on average) were 58% off, and 86% had the right sign. So rev-vdW-DF2 missed our pass mark (0.2 eV and 25%, with differences under 50% off and 85% right in sign). RPBE met it. Trends between faces are barely tested. No measured case had a halogen, a precursor or a large ligand, or was on Mo or a silicide.", "In all 26 whole reactions that were checked against tabulated enthalpies (of metal halides, carbonyls and RuO₄), all four methods put the way from the gaseous precursor to the film too far uphill, by a mean 1.6 to 1.9 eV a molecule (47% to 57% of the mean size). Their spread doesn't show this error, and how it's shared among the steps is unknown.", "That check is of clean faces. Among spectators only two values were checked, water's binding among O on Ru and CO's barrier to burning among O on Rh (with 0.44 of a layer, against the measured 0.5), and the mean absolute error was 0.18 eV (20% of the mean size) in rev-vdW-DF2, 0.33 (37%) in r²SCAN+rVV10, 0.18 (21%) in optB88-vdW and 0.27 (30%) in RPBE. These are too few for a pass.", "A lower arrangement may exist. A fragment that is no step's reactant has seldom had such a start.", "Of 161 random states and tops on covered faces, a search twice as long from another seed found one lower by over 0.1 eV for 29 (18%), by 1.12 eV at most, and only a higher one for 25. It found one for 1 of the 2 that had none.", "In 14 random cases with no spin in the narrower cells, VASP's r²SCAN+rVV10 gave the saddles' heights over their two ends within 0.008 eV of this program's on average (1.0% of their mean size), and 0.04 eV at worst."], "outcome": "The top is a saddle that was converged on DFT's forces, with a negative curvature along its mode. DFT relaxations from its two sides gave the structures before and after it. Those could stop at 0.05 eV/Å, so either may be a shelf and no true minimum.", "top_above_the_reactants_eV": {"covered": {"rev-vdW-DF2": 0.69, "r²SCAN+rVV10": 0.66, "optB88-vdW": 0.8, "RPBE": 0.98, "range": "0.32 eV, 41% of their mean size (0.14 eV without RPBE)"}, "clean": {"rev-vdW-DF2": 0.53, "r²SCAN+rVV10": 0.44, "optB88-vdW": 0.75, "RPBE": 1.17}}, "top_above_the_free_molecule_eV": {"covered": {"rev-vdW-DF2": -2.19, "r²SCAN+rVV10": -2.69, "optB88-vdW": -2.12, "RPBE": 0.03, "range": "2.72 eV, 155% of their mean size (0.57 eV without RPBE)", "signs": "too near zero to tell"}, "clean": {"rev-vdW-DF2": -2.64, "r²SCAN+rVV10": -3.2, "optB88-vdW": -2.43, "RPBE": -0.25}}, "rise_of_the_top_from_the_clean_face_eV": {"rev-vdW-DF2": 0.46, "r²SCAN+rVV10": 0.52, "optB88-vdW": 0.31, "RPBE": 0.28, "range": "0.24 eV, 61% of their mean size (0.21 eV without RPBE)", "signs": "agree"}, "entrance": "PET-MAD pressed the molecule through the layer onto the slab and lifted it off in several ways, and DFT relaxed only the highest point of the lowest one or two, with the height of its centre held and springs that keep its bonds from stretching far, which can raise it. A point whose layer then moved by over 0.8 Å is passed over, so the easiest way in may be lower. It lay 3.5 Å from the slab, and at -0.33 eV against the free molecule in rev-vdW-DF2. So no clear barrier over the gas was seen, but the potential may hide one further in.", "rates": {"about": "By transition-state theory, at kT/h over the highest in free energy of the top and the two sides, with no tunnelling, diffusion or count of equivalent paths. Where two fragments meet, a constant is per site, and is to be multiplied by both coverages. The adsorbate's atoms vibrate harmonically on a rigid slab, with imaginary modes and those under 50 cm⁻¹ raised to that, which understates the entropy of what is loosely bound. They leave out the layer's own vibrations and the entropy of its arrangements. The products apart have no energy here, so no rise to them is counted.", "°C": [200, 300, 400], "forward": {"rev-vdW-DF2_zero_point_change_to_the_top_eV": -0.18, "rev-vdW-DF2_prefactor_over_the_top_at_300_°C_per_s": "3.2e+12", "log10_rate_constant_per_s": {"rev-vdW-DF2": [7.0, 8.0, 8.7], "r²SCAN+rVV10": [7.3, 8.3, 9.0], "optB88-vdW": [5.8, 7.1, 7.9], "RPBE": [3.9, 5.4, 6.6], "range": [3.4, 2.9, 2.4], "range_without_RPBE": [1.5, 1.2, 1.1]}}, "from_the_gas": {"about": "Of an ideal gas that is trapped at every collision, and then either leaves or takes this step, on 15 sites a nm². It assumes a free way to where the path begins, which may be a ready hole in the layer, so the real chance may be orders of magnitude lower.", "collisions_per_site_and_s_at_10_Pa": [5400.0, 4900.0, 4500.0], "log10_chance_per_collision_if_the_way_in_is_free": {"rev-vdW-DF2": [0.0, 0.0, 0.0], "r²SCAN+rVV10": [0.0, 0.0, 0.0], "optB88-vdW": [0.0, 0.0, 0.0], "RPBE": [-4.9, -5.0, -5.0], "range": [4.9, 5.0, 5.0], "range_without_RPBE": [0.0, 0.0, 0.0]}}}, "in_rev-vdW-DF2": {"apart": {"RhCp(CO)2*": "Rh to 3 Rh; C to 1 Rh (×2)"}, "along_the_path": {"before": {"eV_against_the_top_on_the_structures_mesh": -0.64, "parting_C4–H5_Å": 1.09, "bonded": "Rh to 3 Rh; C to 1 Rh (×2)"}, "top": {"eV_against_the_top_on_the_structures_mesh": 0.0, "parting_C4–H5_Å": 1.58, "bonded": "Rh to 3 Rh; C to 1 Rh (×3); H to 1 Rh"}, "after": {"eV_against_the_top_on_the_structures_mesh": -0.57, "parting_C4–H5_Å": 2.62, "bonded": "Rh to 3 Rh; C to 1 Rh (×3); H to 3 Rh"}}, "at_the_top": {"bonds_to_the_slab_Å": {"Rh1–Rh(s)": [2.58, 2.65, 2.94], "C4–Rh(s)": [2.05], "H5–Rh(s)": [1.6], "C12–Rh(s)": [1.99], "C14–Rh(s)": [1.97]}, "own_bonds_Å": {"Rh1–C2": 2.36, "Rh1–C4": 2.42, "C2–C4": 1.45, "Rh1–C6": 2.29, "C4–C6": 1.45, "Rh1–C8": 2.24, "C6–C8": 1.44, "Rh1–C10": 2.25, "C2–C10": 1.44, "C8–C10": 1.42, "Rh1–C12": 2.01, "C12–O13": 1.19, "Rh1–C14": 2.05, "C14–O15": 1.19}, "bader_charge_e": -0.42, "bader_charges_e": {"Rh1": 0.42, "C2": -0.12, "C4": -0.15, "C6": -0.1, "C8": -0.08, "C10": -0.09, "C12": 0.82, "O13": -1.12, "C14": 0.81, "O15": -1.12}, "work_function_eV": {"the_layer_alone": 4.21, "with_it": 4.21}, "wavenumbers_cm-1": "699i 45 61 73 91 106 152 173 211 220 231 271 286 309 353 358 391 401 445 470 520 554 569 755 774 798 811 816 865 989 994 1035 1087 1144 1248 1291 1347 1392 1744 1775 1896 3109 3134 3139 3152", "to_the_nearest_spectators_Å": ["H3–N(l) 2.66", "H5–N(l) 2.70", "H7–N(l) 2.75"], "structure_Å": "Rh1 0.00 0.00 2.09; C2 -0.50 2.24 2.66; H3 0.04 3.14 2.37; C4 -1.69 1.73 2.02; H5 -2.77 2.83 1.66; C6 -2.08 0.58 2.82; H7 -2.95 -0.04 2.63; C8 -1.19 0.43 3.94; H9 -1.26 -0.31 4.72; C10 -0.19 1.43 3.82; H11 0.64 1.60 4.50; C12 2.01 0.00 1.99; O13 2.91 0.05 2.75; C14 0.04 -2.05 2.14; O15 -0.07 -2.80 3.06; Rh(s) 0.21 -2.24 0.19; Rh(s) -1.19 -0.01 -0.20; Rh(s) 1.67 0.04 0.03; Rh(s) -2.41 2.31 0.19; N(l) 0.21 5.51 1.16; N(l) -5.19 3.94 1.20; N(l) -5.20 -0.73 1.20"}}, "doubts": ["Some of these results are doubtful; see the notes after them."], "notes_on_the_results": {"doubts": ["On PET-MAD 7 of 64 starts of RhCp(CO)2* on the clean face broke up, so it may split as it lands. Its state is only the lowest that stayed whole."]}, "run_times": ["a search for a fragment's layers with the learned potential PET-MAD (162 atoms): 2,649 s on 16 vCPUs (AMD EPYC).", "anneals by molecular dynamics, and relaxations with a learned potential, and not DFT (112 atoms): 134 s on one shared H100.", "relaxations with a learned potential, and not DFT (112 atoms): 1 s on one shared H100.", "rev-vdW-DF2 relaxation of a slab in our DFT code, 4 runs (112 atoms): 78 to 91 s each on 16 vCPUs (AMD EPYC).", "rev-vdW-DF2 single point on a slab in our DFT code, with a search for lower electronic states, 4 runs (112 to 127 atoms): 61 to 1,188 s each on 16 vCPUs (AMD EPYC).", "a search for a fragment's poses with the learned potential PET-MAD (115 atoms): 945 s on 16 vCPUs (AMD EPYC).", "a search for a step's saddles with the learned potential PET-MAD, 2 runs (115 to 127 atoms): 1,608 to 1,930 s each on 16 vCPUs (AMD EPYC).", "a search for a fragment's poses among spectators with the learned potential PET-MAD (127 atoms): 1,525 s on 16 vCPUs (AMD EPYC).", "rev-vdW-DF2 search for a saddle and its ends in our DFT code, with the learned potential PET-MAD choosing the steps (127 atoms): 1,980 s on 16 vCPUs (AMD EPYC).", "r²SCAN+rVV10 single point on a slab in our DFT code, with a search for lower electronic states, 2 runs (112 to 127 atoms): 282 to 472 s each on 16 vCPUs (AMD EPYC).", "optB88-vdW single point on a slab in our DFT code, with a search for lower electronic states, 2 runs (112 to 127 atoms): 129 to 191 s each on 16 vCPUs (AMD EPYC).", "RPBE single point on a slab in our DFT code, with a search for lower electronic states, 2 runs (112 to 127 atoms): 79 to 164 s each on 16 vCPUs (AMD EPYC).", "rev-vdW-DF2 force constants of an adsorbate by finite differences in our DFT code, 3 runs (127 atoms): 1,426 to 1,839 s each on 16 vCPUs (AMD EPYC)."]}